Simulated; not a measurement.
{"material": "amorphous SiO₂/largely crystalline HfO₂ with an oxide layer of 50% Yb and 50% Zr, at 3.6×10¹⁴ cations/cm²", "family": "thinner and thicker dipole layers between amorphous silica and largely crystalline hafnia", "design": {"dopant": "Zr", "codopant": "Yb", "share": 50, "cations": 4}, "added_cations_1e14_per_cm2": {"Yb": 1.81, "Zr": 1.81}, "method": "Learned potentials made this structure. NEP89 quenched the two films, and PET-MAD relaxed them, and then, with every mass set to 25 u, melted the middle of the stack at 5000 K, held it at 3200 K for 4.5 ps, cooled it to 1400 K in 9 ps and then to 100 K, and relaxed it. r²SCAN in VASP at 420 eV (PAW, Γ point, dipole correction) then relaxed it for up to 12 steps, towards 0.12 eV/Å. Atoms tagged 0 stayed where the potentials put them, and those tagged 2 moved as one body. A threshold shift is the vacuum step of a blank, which is the same stack with a layer of HfO₂, less this stack's. The learned potential is poor for open 4f shells, so it melted Lu in place of Yb, and only the DFT relaxation tells the two apart. There Yb is trivalent, with its 4f electrons held in the core, so their levels are left out of the gap. Our DFT code has no PAW file of Eu, Gd or Yb with 4f in the core, so VASP calculated these cells. The undoped ones are our DFT code's. The blank's layer has as many cations as this one. What HSE06 adds to the blank is taken from a blank with eight. No cell was tested for whether bonds still join the silica to the hafnia.", "check_against_measurements": "At this dose the method failed its check. With La, Al and Y, mean shifts from the blank were 0.165 V off, where predicting no shift gives 0.166, though the three came out in the measured order. From the stack with no layer, which wasn't the check's zero, they were 0.05 V off. The measured values were interpolated or scaled from other doses, and the other elements and quantities are unchecked at this one. No measured shift was compared for Yb. No measured shift was compared for Zr.", "limits": "There is no silicon channel, gate metal or fixed charge, and the layer was put at the interface by hand. The potentials have no explicit long-range electrostatics. PET-MAD's energies favour large dipoles more than r²SCAN's do, so it probably exaggerates differences between layers. The slab's free faces can set its gap. The melt's height is fixed by an assumed volume for each oxide, which the added thickness mostly repeats.", "note": "This is one small glass. Its step scatters from glass to glass by 0.6 to 1.2 V, depending on the layer, so only the mean of many is a prediction. A state's shares are of its weight inside VASP's PAW spheres, and another division would give other shares.", "zero_of_the_shifts": "The blank only adds HfO₂ to HfO₂, which should shift nothing, yet its vacuum step lies 0.21 ± 0.05 V from that of the stack with no layer, for an unknown cause. So the zero of these shifts is unsure by about that much, and those from the blank were mostly more negative than the measured ones. This layer's mean shift is negative from the blank and positive from the stack with no layer, so the calculation doesn't show which way it moves a threshold.", "threshold_shift_of_all_cells_V": {"mean": -0.121, "standard_error": 0.069, "cells": 128, "mean_from_the_stack_with_no_layer": 0.092}, "r2SCAN": {"vacuum_step_hafnia_less_silica_eV": -1.349, "slab_gap_eV": 4.443, "highest_filled_state_shares": {"O": 0.96, "Si": 0.0, "Hf": 0.01, "Zr": 0.03, "Yb": 0.01}, "lowest_empty_state_shares": {"O": 0.14, "Si": 0.0, "Hf": 0.85, "Zr": 0.0, "Yb": 0.0}, "threshold_shift_V": 0.35, "largest_force_left_eV_per_angstrom": 0.25, "dopants": {"Yb": {"effective_coordination_number": 5.73, "oxygen_bond_angstrom": 2.229, "share_of_its_oxygens_on_Si": 0.38, "share_of_its_oxygens_on_Hf": 0.77}, "Zr": {"effective_coordination_number": 4.31, "oxygen_bond_angstrom": 1.998, "share_of_its_oxygens_on_Si": 0.33, "share_of_its_oxygens_on_Hf": 0.56}}, "Si_O_Si_bridges": 42, "oxygens_on_one_Si": 12, "O_O_bonds": 0}, "structure_from_the_learned_potentials": {"cell_angstrom": [10.5, 10.5, 28.0], "elements": "O O Si O O O O Si Si O O Si O O O Si O O Si Si Si O O Si O O O Si O O Si Si O O O O O Si Si O O O Si Si O O Si O O Si O O O O O O O O O Si O Si Si O O O O Si Si O O Si O Hf O Hf O Hf Hf O O Hf Hf O O O O Hf O O O O O O O Hf O Hf O Hf O Hf O O Hf O O Hf O O O Hf O Hf O O O O O Hf O O O Hf O O O O Hf Hf O Hf Hf Hf O O O Hf O O O O O Hf O Zr O Yb O Yb Zr O O O O", "tags": "01110100010100111001001000001100110001001010111011101010000110101111011111221112112122221122211211111212211122222222111112111212122112122221122211111111111", "positions_angstrom": [[2.293, 9.936, 7.293], [7.938, 0.688, 9.984], [5.704, 0.759, 12.406], [3.056, 5.805, 10.781], [10.026, 10.475, 7.498], [3.589, 3.414, 13.878], [7.614, 9.796, 6.189], [3.198, 8.731, 6.698], [0.568, 2.601, 8.766], [5.498, 2.362, 12.372], [9.346, 1.275, 5.401], [7.981, 4.3, 14.645], [1.461, 1.271, 8.773], [9.196, 4.045, 5.532], [7.448, 4.721, 13.159], [6.738, 6.217, 9.814], [9.3, 5.545, 11.65], [6.15, 9.936, 8.345], [1.002, 10.329, 8.192], [8.094, 4.418, 11.724], [3.392, 6.002, 7.574], [3.493, 7.612, 7.851], [8.401, 4.051, 17.402], [0.441, 7.893, 5.898], [5.853, 1.203, 6.383], [0.282, 7.858, 7.54], [1.754, 5.787, 7.641], [6.083, 5.442, 6.84], [8.082, 7.12, 9.935], [8.45, 2.829, 11.682], [0.398, 6.431, 8.35], [9.341, 2.633, 6.322], [7.09, 4.765, 10.477], [3.515, 3.288, 10.983], [2.081, 8.043, 5.626], [0.166, 2.857, 7.224], [4.703, 9.292, 6.216], [2.95, 4.379, 9.907], [6.062, 10.117, 6.728], [10.09, 9.16, 5.317], [4.881, 4.96, 12.456], [6.029, 2.026, 8.844], [4.361, 6.298, 11.651], [9.2, 10.286, 6.093], [0.816, 9.547, 9.683], [1.507, 3.802, 9.423], [0.255, 9.635, 11.234], [9.614, 5.577, 7.754], [10.001, 0.579, 11.448], [4.282, 3.403, 12.43], [9.747, 2.521, 9.623], [6.267, 6.156, 8.283], [2.707, 9.015, 15.16], [4.55, 5.86, 6.373], [4.405, 2.229, 16.984], [10.116, 6.56, 5.386], [7.469, 5.895, 6.067], [5.995, 3.833, 6.844], [8.076, 2.392, 7.301], [6.402, 0.572, 9.509], [5.6, 0.228, 10.86], [9.087, 5.544, 6.178], [9.009, 1.632, 10.734], [3.85, 4.76, 8.544], [9.741, 8.348, 11.481], [1.215, 9.537, 12.549], [5.515, 6.864, 10.675], [9.452, 6.92, 10.794], [6.465, 2.39, 7.326], [8.392, 2.742, 14.587], [0.291, 6.61, 9.908], [9.759, 3.282, 17.949], [6.217, 4.57, 18.839], [4.452, 0.775, 18.536], [4.544, 0.452, 20.674], [8.036, 1.714, 22.253], [1.041, 7.407, 17.038], [1.118, 6.048, 18.609], [2.668, 3.364, 17.414], [6.282, 2.865, 22.682], [6.252, 7.049, 18.646], [6.257, 8.515, 17.112], [9.782, 4.3, 21.15], [9.643, 9.763, 18.93], [4.543, 5.702, 20.668], [9.789, 0.423, 22.627], [1.032, 0.457, 20.669], [4.538, 6.961, 22.25], [2.703, 1.874, 18.738], [9.93, 0.419, 14.707], [9.792, 8.115, 22.68], [8.039, 8.43, 20.866], [4.541, 8.429, 20.861], [9.755, 6.994, 18.743], [9.362, 1.905, 18.708], [4.537, 1.714, 22.253], [10.107, 4.464, 19.037], [4.519, 6.0, 18.456], [0.943, 9.879, 16.838], [6.156, 3.27, 17.209], [4.269, 4.69, 16.856], [1.034, 1.714, 22.252], [1.321, 4.965, 16.899], [1.033, 3.181, 20.86], [1.035, 6.965, 22.246], [6.118, 8.724, 15.093], [10.229, 8.044, 15.043], [7.798, 0.611, 18.46], [6.292, 0.424, 22.624], [4.536, 3.176, 20.858], [2.785, 5.672, 22.612], [9.789, 9.552, 21.153], [8.032, 5.707, 20.669], [2.784, 4.295, 21.148], [8.033, 3.18, 20.862], [1.027, 5.705, 20.666], [7.25, 1.633, 16.648], [2.791, 4.574, 19.016], [8.037, 7.272, 16.96], [9.712, 8.522, 17.278], [2.764, 9.832, 18.968], [2.786, 8.112, 22.678], [6.32, 9.731, 18.914], [8.057, 0.866, 14.914], [6.194, 1.859, 18.857], [6.287, 5.672, 22.626], [0.625, 2.653, 17.249], [6.286, 8.114, 22.683], [2.804, 8.676, 17.293], [6.292, 9.547, 21.156], [8.044, 0.456, 20.671], [0.81, 9.58, 14.521], [7.996, 5.912, 18.478], [6.285, 4.299, 21.152], [8.091, 9.83, 16.781], [9.784, 2.866, 22.68], [2.786, 0.423, 22.62], [8.038, 6.962, 22.254], [2.785, 2.864, 22.678], [4.527, 9.882, 17.067], [9.336, 5.153, 14.974], [1.038, 8.432, 20.856], [9.782, 5.673, 22.622], [2.789, 9.548, 21.153], [7.056, 0.448, 13.234], [0.569, 6.115, 15.332], [4.204, 7.281, 12.936], [0.858, 0.743, 18.518], [2.852, 7.152, 18.777], [4.218, 5.263, 14.694], [4.44, 8.878, 14.167], [4.465, 7.339, 16.773], [6.574, 4.477, 15.529], [4.474, 0.02, 13.153], [2.237, 5.932, 14.453]]}, "structure_after_r2SCAN": {"cell_angstrom": [10.5, 10.5, 28.0], "elements": "O O Si O O O O Si Si O O Si O O O Si O O Si Si Si O O Si O O O Si O O Si Si O O O O O Si Si O O O Si Si O O Si O O Si O O O O O O O O O Si O Si Si O O O O Si Si O O Si O Hf O Hf O Hf Hf O O Hf Hf O O O O Hf O O O O O O O Hf O Hf O Hf O Hf O O Hf O O Hf O O O Hf O Hf O O O O O Hf O O O Hf O O O O Hf Hf O Hf Hf Hf O O O Hf O O O O O Hf O Zr O Yb O Yb Zr O O O O", "tags": "01110100010100111001001000001100110001001010111011101010000110101111011111221112112122221122211211111212211122222222111112111212122112122221122211111111111", "positions_angstrom": [[2.293, 9.936, 7.293], [7.813, 0.681, 10.12], [5.402, 0.672, 12.304], [2.927, 5.763, 10.699], [10.026, 10.475, 7.498], [3.32, 3.283, 13.753], [7.614, 9.796, 6.189], [3.198, 8.731, 6.698], [0.568, 2.601, 8.766], [5.377, 2.294, 12.374], [9.346, 1.275, 5.401], [7.518, 3.993, 14.553], [1.461, 1.271, 8.773], [9.196, 4.045, 5.532], [7.211, 4.592, 13.068], [6.694, 6.176, 9.823], [9.208, 5.57, 11.747], [6.15, 9.936, 8.345], [1.002, 10.329, 8.192], [8.036, 4.383, 11.715], [3.392, 6.002, 7.574], [3.493, 7.612, 7.851], [7.766, 3.585, 17.188], [0.441, 7.893, 5.898], [5.853, 1.203, 6.383], [0.282, 7.858, 7.54], [1.754, 5.787, 7.641], [6.083, 5.442, 6.84], [8.009, 7.111, 9.985], [8.518, 2.835, 11.687], [0.398, 6.431, 8.35], [9.341, 2.633, 6.322], [7.102, 4.711, 10.415], [3.494, 3.232, 10.878], [2.081, 8.043, 5.626], [0.166, 2.857, 7.224], [4.703, 9.292, 6.216], [2.91, 4.344, 9.855], [6.062, 10.117, 6.728], [10.09, 9.16, 5.317], [4.657, 4.923, 12.47], [6.029, 2.026, 8.844], [4.208, 6.242, 11.591], [9.2, 10.286, 6.093], [0.831, 9.514, 9.655], [1.45, 3.818, 9.398], [0.254, 9.613, 11.19], [9.614, 5.577, 7.754], [10.005, 0.553, 11.383], [4.138, 3.328, 12.384], [9.712, 2.447, 9.568], [6.267, 6.156, 8.283], [2.196, 8.606, 14.965], [4.55, 5.86, 6.373], [3.824, 1.781, 16.681], [10.116, 6.56, 5.386], [7.469, 5.895, 6.067], [5.995, 3.833, 6.844], [8.076, 2.392, 7.301], [6.32, 0.568, 9.519], [5.342, 0.214, 10.743], [9.087, 5.544, 6.178], [8.983, 1.61, 10.726], [3.85, 4.76, 8.544], [9.708, 8.346, 11.466], [1.17, 9.468, 12.528], [5.435, 6.75, 10.676], [9.391, 6.906, 10.814], [6.465, 2.39, 7.326], [7.871, 2.424, 14.461], [0.214, 6.57, 9.91], [9.171, 2.838, 17.631], [5.614, 4.126, 18.566], [3.852, 0.352, 18.226], [3.944, -0.008, 20.342], [7.436, 1.254, 21.921], [0.477, 6.993, 16.777], [0.548, 5.587, 18.296], [2.103, 2.932, 17.084], [5.682, 2.405, 22.35], [5.667, 6.6, 18.368], [5.682, 8.081, 16.835], [9.182, 3.84, 20.819], [9.081, 9.297, 18.628], [3.944, 5.242, 20.337], [9.189, -0.036, 22.295], [0.433, -0.002, 20.338], [3.938, 6.502, 21.918], [2.11, 1.434, 18.4], [9.517, 0.131, 14.483], [9.192, 7.655, 22.348], [7.44, 7.97, 20.535], [3.941, 7.969, 20.53], [9.164, 6.514, 18.391], [8.794, 1.449, 18.389], [3.937, 1.254, 21.921], [9.564, 4.006, 18.708], [3.947, 5.546, 18.207], [0.405, 9.457, 16.549], [5.556, 2.841, 16.931], [3.735, 4.242, 16.632], [0.434, 1.255, 21.92], [0.873, 4.57, 16.57], [0.433, 2.722, 20.528], [0.435, 6.505, 21.915], [5.564, 8.392, 14.865], [9.72, 7.682, 14.768], [7.208, 0.189, 18.168], [5.693, -0.036, 22.293], [3.936, 2.716, 20.526], [2.186, 5.212, 22.28], [9.189, 9.092, 20.822], [7.432, 5.248, 20.338], [2.185, 3.835, 20.816], [7.434, 2.721, 20.53], [0.428, 5.245, 20.335], [6.651, 1.212, 16.394], [2.194, 4.108, 18.71], [7.424, 6.894, 16.68], [9.125, 8.078, 16.977], [2.183, 9.391, 18.666], [2.186, 7.652, 22.346], [5.756, 9.291, 18.592], [7.648, 0.524, 14.751], [5.592, 1.419, 18.571], [5.687, 5.212, 22.294], [0.044, 2.244, 16.921], [5.686, 7.654, 22.352], [2.242, 8.219, 17.03], [5.692, 9.088, 20.824], [7.444, -0.003, 20.34], [0.334, 9.24, 14.359], [7.392, 5.487, 18.168], [5.685, 3.839, 20.821], [7.6, 9.46, 16.477], [9.184, 2.406, 22.348], [2.186, -0.037, 22.289], [7.438, 6.502, 21.922], [2.185, 2.404, 22.346], [3.944, 9.447, 16.774], [8.869, 4.786, 15.017], [0.438, 7.972, 20.524], [9.183, 5.214, 22.29], [2.189, 9.088, 20.821], [6.707, 0.131, 13.081], [0.122, 5.773, 15.038], [3.848, 7.285, 12.75], [0.274, 0.315, 18.208], [2.28, 6.691, 18.478], [3.795, 5.17, 14.626], [3.918, 8.852, 13.974], [3.922, 6.868, 16.493], [6.065, 4.182, 15.355], [4.1, 0.058, 13.039], [1.804, 5.684, 14.161]]}, "run_times": ["melt and quench of 2 cells with the learned potential PET-MAD, 64 runs (155 atoms): 2,494 to 3,785 s each on 4 vCPUs (AMD EPYC, Intel Xeon).", "r²SCAN relaxation in VASP, 128 runs (155 atoms): 905 to 5,719 s each on 16 vCPUs (AMD EPYC, Intel Xeon).", "HSE06 single point in VASP, 4 runs (155 atoms): 1,157 to 1,692 s each on 16 vCPUs (AMD EPYC, Intel Xeon)."]}